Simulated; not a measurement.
{"formula": "Ca2PtZn2", "space_group": "C2/c", "property": "orbital make-up of the electronic states", "method": {"name": "r²SCAN, with Löwdin's projections of the states", "program": "our DFT code", "known_error": "In our tests on 61 crystals, our DFT code and VASP agreed within 0.05 eV on a centre and 1 point on a share nine times in ten, but another choice of orbitals often changes a share by 10 to 60% of itself, and typically moves a centre by 0.1 eV, or by 0.3 for an early metal's d and 0.7 for a metal's p."}, "notes": ["Our DFT code projects the states on free atoms' orbitals, made orthogonal by Löwdin's method, and our own script averages over energy, so counts and shares are approximate.", "A shell's centre is the mean energy of the middle 80% of its filled states, over all its element's atoms, and its marks are the means around their 10% and 90% points. Its count includes its share of the bonds, so a formally empty shell has one too.", "In our tests against measurement (in arXiv:1505.05245 and arXiv:2007.11150), r²SCAN put the d states of Zn and Cd 1.6 to 3.2 eV too high.", "Energies are from the Fermi level, and states are counted down to −12 eV, or −17 for Zn 3d. A shell may have gaps between its marks, so its centre is a mean and needn't be a level. Weight in a distant band can pull a mark far out, and the centre too.", "Densities of states are of both spins, and are converged to about 5%, except beside narrow peaks and in dips. Those at the Fermi level are averaged over about 0.1 eV, so beside a steep edge they take in its tail.", "The empty d shell of Ca is projected on for the shares, and not for the counts.", "The d shell of Ca is wide enough to take in part of the neighbours' states, so its weight at the Fermi level can be too high.", "These states are calculated without spin–orbit coupling, which would split Pt 5d."], "caution": "Some of these results are doubtful; see the notes after them.", "values": {"filled_shells": {"Pt 5d": {"electrons_per_atom": 9.4, "centre_eV": -3.15, "lower_mark_eV": -4.5, "upper_mark_eV": -2.3}, "Zn 3d": {"electrons_per_atom": 10.0, "centre_eV": -7.45, "lower_mark_eV": -7.7, "upper_mark_eV": -7.2}}, "states_at_the_fermi_level_per_eV_per_atom": 0.4, "mean_states_per_eV_per_atom_in_ranges_from_the_fermi_level": {"−1.5 to 0 eV": 0.4, "−0.3 to 0 eV": 0.38, "0 to 0.3 eV": 0.51, "0 to 1.5 eV": 0.59}, "shares_at_the_fermi_level_percent": {"Ca 3d": 42, "Pt 5d": 6, "Zn 3d": 1, "the rest": 52}, "states_at_the_fermi_level_per_eV_per_atom_of_its_element": {"Ca 3d": 0.42, "Pt 5d": 0.13, "Zn 3d": 0.006}}, "structure": {"cell": {"a": 9.976, "b": 5.854, "c": 7.643, "beta": 104.48}, "sites": [["Ca", "8f", 0.1531, 0.108, 0.1488], ["Pt", "4e", 0, 0.6706, 0.25], ["Zn", "8f", 0.1186, 0.3846, 0.4933]], "relaxed_in": "r²SCAN", "starting_structure": "a calculated one from the Alexandria database"}, "ground_state": {"method": "r²SCAN", "program": "our DFT code", "energy_above_hull_meV_per_atom": 42, "magnetic_order": "none"}, "notes_on_the_results": {"notes": ["Within 1.5 eV of the Fermi level the density of states, per eV and atom and averaged over about 0.1 eV, is highest (0.97) at +1.10 eV. It stays above half of that from +0.12 to +1.28 eV. Within 1.5 eV of the Fermi level it is lowest (0.35) at −1.10 eV.", "The rest of the states lies in shells that aren't named, such as most elements' outer s, or in no orbital, as between the atoms. At the Fermi level it is so large that the named shells are a poor description. Most metals' empty p shells aren't projected on, so their neighbours' counts and shares take in part of that weight.", "The remaining notes are on the crystal's structure and ground state.", "Another structure of this formula, one from Alexandria in space group C2/m, lies 17 meV per atom below the crystal."]}, "run_times": {"this_property": ["Our DFT code, r²SCAN single point with density of states, 2 runs (10 atoms, 245 k-points, 1,521-point k-mesh for the density of states): 30 to 38 s each on 16 vCPUs (AMD EPYC).", "Of these, the runs added for the analysis of the shells (methods run: r²SCAN) used 8.0 vCPU-minutes.", "Of these, the runs added for the analysis of the Fermi level (methods run: r²SCAN) used 10 vCPU-minutes.", "A calculation may also rest on runs that weren't added for it."]}}